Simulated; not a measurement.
{"formula": "YInTe3", "space_group": "Ama2", "property": "electronic permittivity and Born charges", "method": {"name": "HSE06 perturbation theory, with the ions held, on the structure from r²SCAN+rVV10", "program": "dft", "known_error": "In our tests of HSE06 on 19 crystals without moments, the electronic permittivity was typically 2% from the measured one, and at worst 35% too low."}, "notes": ["Those differ slightly, which adds to the error of any difference between the runs, and can by itself fail a check.", "The indices and the reflectance, at normal incidence, hold well below the gap and above the vibrations, and the polarisability is by Clausius and Mossotti's relation. A single permittivity is a mean over directions, and the single index and the reflectance follow from the mean electronic permittivity. The principal indices are listed lowest first, and the birefringence is their spread.", "Tensors have x along a and y in the plane of a and b, and a Born tensor is that of the atom at its site's listed position, with a row for each direction of the field. An element's sites are numbered in the structure's order.", "The structure's stability wasn't tested in HSE06.", "The values leave out spin–orbit coupling.", "The remaining notes are on the crystal's structure and ground state.", "Without spin–orbit coupling, a narrow gap in r²SCAN+rVV10 of a compound of Sb, Te, Hg or Tl can be too wide as well as too narrow.", "With spin–orbit coupling a gap in r²SCAN+rVV10 is usually too narrow, so it needn't be nearer the real one than the gap without."], "caution": "Some of these results are doubtful; see the notes after them.", "values": {"electronic_permittivity": 7.23, "refractive_index": 2.69, "principal_refractive_indices": [2.42, 2.772, 2.854], "birefringence": 0.434, "reflectance_below_the_gap": 0.21, "electronic_polarisability_Å3_per_formula_unit": 30.4, "electronic_permittivity_tensor": [[7.69, 0, 0], [0, 5.85, 0], [0, 0, 8.14]], "born_charges_e": [{"site": "Y", "mean": 3.55, "tensor": [[4.07, 0, 0], [0, 2.46, 0.97], [0, -0.34, 4.12]]}, {"site": "In", "mean": 2.58, "tensor": [[2.94, 0, 0], [0, 1.65, 0.29], [0, 0.01, 3.17]]}, {"site": "Te1", "mean": -1.84, "tensor": [[-2.62, 0, 0], [0, -0.9, 0.01], [0, -0.12, -2.0]]}, {"site": "Te2", "mean": -2.27, "tensor": [[-2.07, 0, 0], [0, -2.31, -0.31], [0, -0.67, -2.43]]}, {"site": "Te3", "mean": -2.02, "tensor": [[-2.31, 0, 0], [0, -0.9, -0.37], [0, -0.86, -2.86]]}]}, "structure": {"cell": {"a": 4.418, "b": 23.582, "c": 7.241}, "sites": [["Y", "4b", 0.25, 0.1684, 0], ["In", "4b", 0.25, 0.3759, 0.0702], ["Te", "4b", 0.25, 0.0679, 0.7297], ["Te", "4b", 0.25, 0.2709, 0.2661], ["Te", "4b", 0.25, 0.3966, 0.6966]], "relaxed_in": "r²SCAN+rVV10", "starting_structure": "a calculated one from the Alexandria database"}, "ground_state": {"method": "r²SCAN+rVV10", "program": "dft", "energy_above_hull_meV_per_atom": 41, "magnetic_order": "none"}, "notes_on_the_results": {"notes": ["The field's first k-mesh was too coarse, so HSE06's response is from a finer one.", "Light that passes straight through the layers has indices of 2.772 and 2.854, which differ by 0.081.", "Where the gap without exact exchange is narrow or closed, as it is here, HSE06's electronic permittivity can be far off.", "The remaining notes are on the crystal's structure and ground state.", "In a separate calculation of its elastic constants at 0 K, a strain lowered the structure's energy, so it came out mechanically unstable. These values are for it undistorted."]}, "run_times": {"this_property": ["HSE06 single point (10 atoms, 25 k-points): 52 s on 16 vCPUs (Intel Xeon).", "HSE06 DFPT permittivity and Born charges with their ground state (10 atoms, 25 k-points): 34 min on 32 vCPUs (Intel Xeon).", "r²SCAN DFPT permittivity and Born charges with their ground state (10 atoms, 25 k-points): 1.9 min on 16 vCPUs (Intel Xeon).", "r²SCAN DFPT permittivity and Born charges with their ground state (10 atoms, 60 k-points, further k-points of its own for the field's response): 7.8 min on 4 vCPUs (Intel Xeon Platinum 8488C).", "HSE06 DFPT permittivity and Born charges with their ground state (10 atoms, 96 k-points, further k-points of its own for the field's response): 6.9 min on 32 vCPUs (Intel Xeon).", "Together these used 23 vCPU-hours."]}}